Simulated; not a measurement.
{"material": "amorphous Ge₅₀Sn₁₅S₃₅", "nominal_atomic_percent": {"Ge": 50.0, "S": 35.0, "Sn": 15.0}, "how_its_cells_were_made": "A learned potential (a NEP) cooled 6 melts of about 100 atoms (starting temperature 1200 K) at 0.7 K/ps, under 0.3 GPa, and another, PET-MAD, annealed them. VASP, in r²SCAN+rVV10 without spin, then relaxed each glass's atoms and volume at 0 K. The melts were cooled under a load, which was chosen to bring six trial glasses near their measured densities. So fast a quench leaves more disorder than a real glass has, and the composition may really crystallise or unmix.", "cell": "Number 1 of 6. One cell's values scatter about the glass's.", "atoms_in_the_cell": {"Ge": 50, "S": 35, "Sn": 15}, "structure": {"method": "A learned potential's quench, last relaxed in r²SCAN+rVV10 by our DFT code.", "cubic_cell_side_angstrom": 13.317, "positions_angstrom": {"Ge": [[11.78, 4.74, 0.44], [5.0, 8.37, 7.35], [3.51, 0.2, 7.12], [11.68, 8.4, 12.07], [4.24, 5.4, 1.57], [13.13, 7.45, 3.94], [8.62, 11.46, 2.99], [2.97, 11.52, 5.78], [9.32, 5.37, 10.38], [1.08, 12.54, 4.41], [10.1, 5.07, 2.24], [7.96, 5.74, 1.16], [1.04, 8.99, 2.41], [4.64, 7.84, 1.14], [5.91, 0.01, 7.72], [5.37, 7.0, 5.34], [7.81, 4.73, 12.21], [2.41, 2.37, 6.5], [3.06, 4.78, 3.64], [10.86, 7.32, 2.92], [12.88, 12.86, 0.8], [2.77, 2.45, 2.84], [8.54, 10.0, 0.93], [2.82, 9.48, 7.25], [9.79, 11.54, 7.26], [10.05, 9.17, 10.36], [11.35, 5.97, 11.67], [10.65, 12.63, 4.11], [7.3, 11.45, 6.76], [1.82, 7.19, 11.91], [0.71, 5.17, 3.9], [3.52, 9.14, 2.91], [10.4, 0.62, 6.34], [12.56, 0.65, 7.87], [3.23, 5.53, 9.56], [10.79, 9.02, 1.07], [7.11, 8.09, 1.53], [6.97, 8.32, 4.03], [2.44, 12.5, 9.15], [1.09, 1.73, 4.51], [9.29, 3.87, 4.38], [0.72, 5.26, 1.37], [4.1, 12.9, 2.1], [4.47, 11.23, 3.87], [5.05, 1.91, 2.12], [2.55, 4.34, 13.22], [6.8, 10.72, 4.47], [12.56, 10.58, 1.83], [9.2, 7.59, 4.71], [12.56, 3.11, 3.51]], "S": [[6.34, 4.69, 2.31], [11.9, 1.05, 10.04], [5.07, 7.15, 9.28], [5.39, 1.86, 4.48], [11.21, 3.04, 5.41], [9.94, 3.62, 9.05], [12.41, 11.13, 4.15], [0.66, 2.45, 8.09], [3.75, 8.54, 12.47], [1.72, 2.35, 0.82], [7.61, 2.45, 12.17], [7.25, 1.83, 7.47], [9.98, 13.13, 12.61], [0.64, 7.5, 0.72], [6.64, 9.8, 8.19], [0.33, 11.93, 8.29], [1.94, 13.11, 11.23], [4.63, 11.55, 0.34], [8.92, 5.61, 5.81], [13.06, 5.2, 10.38], [3.24, 7.83, 4.71], [12.95, 8.48, 5.98], [9.91, 11.3, 9.55], [10.74, 7.82, 8.64], [1.7, 12.48, 2.16], [2.42, 5.67, 7.34], [8.11, 8.38, 11.06], [3.18, 10.4, 9.47], [4.19, 3.32, 9.3], [5.71, 5.35, 11.83], [5.93, 13.14, 9.94], [0.35, 9.04, 11.15], [11.68, 2.72, 12.84], [11.53, 0.61, 2.44], [7.67, 0.0, 2.04]], "Sn": [[4.39, 4.36, 5.91], [4.77, 2.98, 11.9], [9.11, 1.11, 10.3], [5.71, 10.64, 10.55], [7.57, 12.21, 12.93], [7.8, 1.46, 4.87], [10.52, 9.03, 6.52], [7.87, 7.0, 8.77], [12.73, 12.06, 10.95], [0.46, 2.75, 11.27], [0.91, 7.66, 8.15], [9.51, 1.78, 0.91], [6.31, 4.16, 8.16], [2.3, 10.82, 13.01], [12.07, 4.61, 7.89]]}}, "density": {"method": "The volume that VASP's r²SCAN+rVV10 gave after the learned potential's quench.", "known_error": "It was about 4% under the measured density in 32 chalcogenide glasses and films.", "g_per_cm3": 4.59}, "thermal_conductivity": {"method": "Calculated by the harmonic theory of Allen and Feldman, in r²SCAN+rVV10 without spin, by our plane-wave PAW DFT code. That relaxed the cell's atoms again at its volume, to 0.003 eV/Å, and found its force constants by perturbation theory, at 300 eV and Γ. They were interpolated to 4×4×4 wavevectors, with the long-ranged forces of the Born charges. A mode's diffusivity sums its couplings to the others by the heat flux, and we gave that sum's delta function a Gaussian's standard deviation of 0.53 meV, which is four spacings of the lower half of the modes. The modes have Bose–Einstein statistics, and the structure is frozen at every temperature. Anharmonicity, the long free paths of sound waves, any electrons' heat and a film's interfaces are left out.", "known_error": "It usually reads low, and it failed its check on changes. For about 35 chalcogenide glasses and films at room temperature, it gave a median of about 0.75 of the measured value, and 0.6 to 1.15 for eight in ten. Most bulk selenides read about 0.7, as did Ge₂Sb₂Te₅, the best-measured film, while one laboratory's films and two Te-rich glasses mostly read high. It followed the changes among bulk Ge–Ga–Se glasses, but among like tellurides it did worse than assuming none. Other temperatures are unchecked, and many such glasses soften or crystallise below 600 K.", "at_300_k_w_per_m_k": 0.263, "along_x_y_and_z_at_300_k_w_per_m_k": [0.306, 0.252, 0.232], "by_temperature_w_per_m_k": {"100 K": 0.217, "150 K": 0.242, "200 K": 0.254, "250 K": 0.26, "300 K": 0.263, "400 K": 0.267, "500 K": 0.269, "600 K": 0.27}}, "dielectric_response": {"method": "Perturbation theory in r²SCAN+rVV10 by our DFT code, on one shifted k-point, with the ions' part from the harmonic modes at Γ. One soft mode can dominate that part in a cell.", "known_error": "These weren't checked against measurements, and defect levels in a quenched cell's gap can inflate them. In 99 chalcogenide cells the electronic constant was a median 6% above that of a method in VASP, and the static one 9%. In this cell, the program warned that the k-points may be too few for this response.", "electronic_dielectric_constant": 15.3, "static_dielectric_constant": 28.2, "mean_born_charges_e": {"Ge": 0.99, "S": -2.82, "Sn": 3.29}}, "run_times": ["r²SCAN+rVV10 relaxation, perturbation theory with a field and Allen–Feldman sums in our DFT code (100 atoms): 654 s on 16 vCPUs (AMD EPYC)."]}